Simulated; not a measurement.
{"formula": "Ca2AlSi", "space_group": "Amm2", "property": "relaxed structure and formation energy", "method": {"name": "r²SCAN", "program": "dft", "known_error": "On alloys and other crystals with few anions or none in our tests, it missed measured formation enthalpies by 0.05 eV per atom and volumes by 1.5% on average. Its competing phases and elements may have used any of our builds. Put on one zero, their energies agreed within 0.13 meV per atom in nine of ten, but about one magnetic run in fifty ended in another state."}, "notes": ["A learned potential took the relaxation's first steps, and DFT finished it. No distortion of lower symmetry was looked for, except any that an order of spins or orbitals brings, so the crystal may be unstable against one.", "The hull is built from a list of measured and predicted phases of these elements, in the same method. Most of those were relaxed by a learned potential and then loosely by DFT, which in a few left the potential's cell as it was.", "The states at the Fermi level are averaged over about 0.1 eV.", "A label such as Ca1 counts that element's sites, in the structure's order.", "The formation energy is relative to fcc Ca, fcc Al and diamond Si.", "Our list of phases has no other structure of this formula, so none was compared."], "structure": {"cell": {"a": 4.129, "b": 4.505, "c": 11.193}, "sites": [["Ca", "2a", 0, 0, 0], ["Ca", "2b", 0.5, 0, 0.2833], ["Al", "2a", 0, 0, 0.702], ["Si", "2b", 0.5, 0, 0.5705]], "relaxed_in": "r²SCAN", "before_relaxation": {"source": "a calculated one from the Open Quantum Materials Database", "space_group": "Amm2", "cell": {"a": 4.129, "b": 4.496, "c": 11.216}, "sites": [["Ca", "2a", 0, 0, 0], ["Ca", "2b", 0.5, 0, 0.2836], ["Al", "2a", 0, 0, 0.703], ["Si", "2b", 0.5, 0, 0.5703]]}}, "values": {"formation_energy_eV_per_atom": -0.474, "energy_above_hull_meV_per_atom": 21, "cohesive_energy_eV_per_atom": 3.58, "band_gap_eV": 0.0, "states_at_fermi_level_per_eV_per_atom": 0.29, "unenhanced_sommerfeld_coefficient_mJ_per_K2_per_mol_of_atoms": 0.69, "density_g_per_cm3": 2.16, "volume_Å3_per_atom": 26.02, "magnetic_order": "none", "dimensions_of_bonding": 3, "is_polar": true, "nearest_neighbours_Å": {"Al–Si": 2.54, "Ca–Si": 3.16, "Ca–Al": 3.19}, "neighbours": {"Ca1": "4 Si at 3.16 Å, 3 Al (2 at 3.19 and 1 at 3.34 Å) and 6 Ca (2 at 3.78 and 4 at 3.90 Å)", "Ca2": "4 Al at 3.19 Å, 3 Si (1 at 3.21 and 2 at 3.28 Å) and 6 Ca (2 at 3.78 and 4 at 3.90 Å)", "Al": "2 Si at 2.54 Å (109° apart) and 7 Ca (6 at 3.19 and 1 at 3.34 Å)", "Si": "2 Al at 2.54 Å (109° apart) and 7 Ca (4 at 3.16, 1 at 3.21 and 2 at 3.28 Å)"}, "lowest_mixture_of_other_formulas": [{"formula": "Ca5Si3", "space_group": "I4/mcm", "share_of_atoms": 0.5, "formation_energy_eV_per_atom": -0.564, "structure_is_from": "the Materials Project"}, {"formula": "CaAl2", "space_group": "Fd-3m", "share_of_atoms": 0.375, "formation_energy_eV_per_atom": -0.363, "structure_is_from": "the Materials Project"}, {"formula": "CaSi", "space_group": "Cmcm", "share_of_atoms": 0.125, "formation_energy_eV_per_atom": -0.609, "structure_is_from": "the Materials Project"}], "energy_above_that_mixture_meV_per_atom": 21}, "notes_on_the_results": {"notes": ["The relaxed crystal is itself among the listed phases, one built by analogy with a form of Ca₂GaSi.", "No moments survive from a start with parallel spins."]}, "run_times": {"relaxation_and_ground_state": ["The learned potential PET-MAD, first guess at the structure, which DFT may not use (4 atoms): 11 s on 4 vCPUs (AMD EPYC).", "r²SCAN single point, 3 runs (4 atoms): from 7 s (336 k-points, light settings) to 11 s (336 k-points, spin-polarised, light settings) on 4 vCPUs (AMD EPYC), summing to 27 s.", "r²SCAN relaxation (4 atoms, 420 k-points, 5 steps): 12 s on 4 vCPUs (AMD EPYC).", "r²SCAN relaxation (4 atoms, 2,048 k-points, 5 steps): 18 s on 16 vCPUs (AMD EPYC).", "r²SCAN single point with band energies (4 atoms, 448 k-points, bands at 351 k-points): 17 s on 4 vCPUs (AMD EPYC).", "Together these used 9.3 vCPU-minutes."]}}